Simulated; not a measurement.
{"formula": "PbTm2S4", "space_group": "Pnma", "property": "refractive index and optical absorption", "method": {"name": "r²SCAN by independent particles, moved to HSE06's gap, without excitons, local fields, phonons or spin–orbit coupling", "program": "our DFT code"}, "notes": ["If p, d or f levels of Pb form a band edge, spin–orbit coupling mixes them, which can brighten a weak or forbidden transition, though not one that parity forbids, and can shrink the spread between polarisations. The 4f electrons of Tm are held in the core, so every transition from or to them is missing, and the real crystal can absorb light below these onsets.", "The onsets share the error of HSE06's gap. In our tests on 56 compounds of Tl, Pb or Bi, HSE06 without spin–orbit coupling missed the measured gap by 0.5 eV on average, and was usually too wide.", "The remaining notes are on the crystal's structure and ground state.", "Tm is calculated as trivalent, with its 4f electrons held in the core, so their moment and levels are left out. Its PAW file is pslibrary's, regenerated with an added f projector that was set by agreement with VASP.", "Tm's empty 4f level may really lie below the conduction band, and narrow the gap.", "The gap in r²SCAN is usually too narrow, unless a real 4f level lies inside it.", "With spin–orbit coupling a gap in r²SCAN is usually too narrow, so it needn't be nearer the real one than the gap without.", "The ground state's values with spin–orbit coupling are our DFT code's without it, plus the changes that VASP finds in r²SCAN, since our DFT code can't add it with our PAW files that hold 4f electrons in the core."], "caution": "Some of these results are doubtful; see the notes after them.", "values": {"refractive_index_at_long_wavelengths": 2.63, "electronic_permittivity": 6.89, "refractive_index_at_589_nm": 2.81, "refractive_index_at_589_nm_by_polarisation": {"along a": 2.8, "along b": 2.82, "along c": 2.81}, "birefringence_at_long_wavelengths": 0.017, "birefringence_at_589_nm": 0.013, "abbe_number": 12, "onset_of_direct_absorption_at_1_per_μm_eV": 3.48, "onset_above_band_gap_eV": 0.38, "onset_of_direct_absorption_at_10_per_μm_eV": 3.77, "direct_absorption_at_589_nm_per_μm": 0, "efficiency_of_an_ideal_solar_cell_0.5_μm_thick_by_direct_absorption_percent": 1.3}, "structure": {"cell": {"a": 11.952, "b": 3.919, "c": 14.238}, "sites": [["Pb", "4c", 0.2268, 0.25, 0.1634], ["Tm", "4c", 0.0599, 0.25, 0.3903], ["Tm", "4c", 0.0838, 0.25, 0.8997], ["S", "4c", 0.0882, 0.25, 0.576], ["S", "4c", 0.2948, 0.25, 0.832], ["S", "4c", 0.3742, 0.25, 0.5274], ["S", "4c", 0.4806, 0.25, 0.2871]], "relaxed_in": "r²SCAN", "starting_structure": "a calculated one from the Materials Project"}, "ground_state": {"method": "r²SCAN", "program": "our DFT code", "energy_above_hull_meV_per_atom": 0, "magnetic_order_without_4f_moments": "none"}, "notes_on_the_results": {"notes": ["Every transition is moved up by 0.46 eV, which makes the least direct gap 3.21 eV, as in HSE06. The band gap in HSE06 is 3.10 eV, and without phonons nothing is absorbed between the two.", "The transition across r²SCAN's least direct gap, at Γ, is forbidden or nearly so: its Kane energy 2|p|²/m is under 0.01 eV. The first transition at that point whose mean Kane energy is 1 eV or more lies 0.19 eV higher.", "Some polarisation reaches 1 per μm at 3.42 eV, and at 3.66 eV all of them do, a spread of 0.25 eV. By axis, it is first reached at 3.42 eV along a, 3.66 eV along b and 3.50 eV along c.", "Up to 10 eV, the mean ε₂, smoothed, has a peak of 16 at 5.0 eV.", "Sunlight (AM1.5G) offers 1.4 mA/cm² above the band gap of 3.10 eV, of which a film 500 nm thick on a mirror, with no reflection at its front, absorbs 0.5 by direct transitions. With only the radiative loss of a perfect absorber with that gap, a film's efficiency would be 1.3%.", "Spin–orbit coupling, which is left out, narrows the least direct gap by an estimated 0.24 eV, and may move the onsets by as much. A solar cell's efficiency could be far from this one.", "The remaining notes are on the crystal's structure and ground state.", "The ground state's band edges weren't searched for again with spin–orbit coupling, so its gap with that may be too wide."], "on_the_method": {"known_error": "We have no test with 4f electrons held in the core, and in our tests on 54 other crystals with direct gaps over 1.2 eV, it missed the refractive index measured below the gap by 3% on average."}}, "run_times": {"this_property": ["Our DFT code, HSE06 single point with band energies (28 atoms, 12 k-points, bands at 5 k-points): 4.4 min on 32 vCPUs (AMD EPYC).", "Our DFT code, r²SCAN single point with independent-particle optics (28 atoms, 24 k-points, 163 empty bands): 5.0 min on 16 vCPUs (AMD EPYC).", "Our DFT code, r²SCAN single point with independent-particle optics (28 atoms, 24 k-points, 1 k-point for the optics, 95 empty bands): 61 s on 4 vCPUs (AMD EPYC).", "Together these used 3.8 vCPU-hours."]}}